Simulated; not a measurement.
{"formula": "NaLiMoO4", "space_group": "Cmcm", "property": "orbital make-up of the electronic states", "method": {"name": "r²SCAN, with Löwdin's projections of the states", "program": "our DFT code", "known_error": "In our tests on 61 crystals, our DFT code and VASP agreed within 0.05 eV on a centre and 1 point on a share nine times in ten, but another choice of orbitals often changes a share by 10 to 60% of itself, and typically moves a centre by 0.1 eV, or by 0.3 for an early metal's d and 0.7 for a metal's p."}, "notes": ["Our DFT code projects the states on free atoms' orbitals, made orthogonal by Löwdin's method, and our own script averages over energy, so counts and shares are approximate.", "A shell's centre is the mean energy of the middle 80% of its filled states, over all its element's atoms, and its marks are the means around their 10% and 90% points. Its count includes its share of the bonds, so a formally empty shell has one too.", "What a shell has below the lowest energy that is counted, as in the 2s bands of N, O and F, is left out, so its count can be short.", "Energies are from the valence-band top, and states are counted down to −12 eV. A shell may have gaps between its marks, so its centre is a mean and needn't be a level. Weight in a distant band can pull a mark far out, and the centre too.", "The shares of the highest filled and the lowest empty state are means over any states that are degenerate with them. Those within 0.3 eV can differ, since a flatter band nearby can outweigh that state.", "The rest of the states lies in shells that aren't named, such as most elements' outer s, or in no orbital, as between the atoms. Most metals' empty p shells aren't projected on, so their neighbours' counts and shares take in part of that weight.", "The remaining notes are on the crystal's structure and ground state.", "In a wide-gap oxide of Ti, V, Nb, Ta, Mo or W, the gap in r²SCAN is typically 0 to 15% below the measured edge of absorption, by our tests."], "values": {"filled_shells": {"Mo 4d": {"electrons_per_atom": 3.4, "centre_eV": -3.37, "lower_mark_eV": -3.9, "upper_mark_eV": -2.8}, "O 2p": {"electrons_per_atom": 4.9, "centre_eV": -1.61, "lower_mark_eV": -3.6, "upper_mark_eV": -0.4}}, "shares_within_0.3_eV_of_the_valence_band_top_percent": {"O 2p": 98, "Mo 4d": 1, "the rest": 2}, "shares_within_0.3_eV_of_the_conduction_band_bottom_percent": {"Mo 4d": 56, "O 2p": 36, "the rest": 8}, "shares_of_the_highest_filled_state_percent": {"O 2p": 98, "the rest": 2}, "shares_of_the_lowest_empty_state_percent": {"Mo 4d": 56, "O 2p": 34, "the rest": 10}}, "structure": {"cell": {"a": 6.26, "b": 9.247, "c": 6.461}, "sites": [["Na", "4a", 0, 0, 0], ["Li", "4c", 0, 0.3391, 0.25], ["Mo", "4c", 0, 0.6362, 0.25], ["O", "8f", 0, 0.2567, 0.5234], ["O", "8g", 0.2197, 0.5153, 0.25]], "relaxed_in": "r²SCAN", "starting_structure": "a calculated one from the Alexandria database"}, "ground_state": {"method": "r²SCAN", "program": "our DFT code", "energy_above_hull_meV_per_atom": 33, "magnetic_order": "none"}, "run_times": {"this_property": ["Our DFT code, r²SCAN single point with density of states (14 atoms, 100 k-points, 1,089-point k-mesh for the density of states): 17 s on 16 vCPUs (Intel Xeon)."]}}